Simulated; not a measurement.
{"material": "Al on Ga₂AsSb(001)", "family": "semiconductors under one contact", "design": {"semiconductor": "Ga2AsSb", "face": "(001)", "contact": "Al"}, "name": "Al on Ga₂AsSb(001)", "semiconductor": "Ga2AsSb", "semiconductor_face": "(001)", "contact": "Al", "contact_structure": "fcc", "contact_space_group": "Fm-3m", "spin": "none, so any magnetic order is left out", "terminating_element": null, "segregated_element": null, "method": "Periodic cells of alternating semiconductor and contact, each with two interfaces and its own orientation of the contact, which takes the strain. The learned potential PET-MAD chose each cell's endings and arrangement. Our DFT code then relaxed all but the semiconductor's middle in r²SCAN (PAW, 480 eV). A barrier joins r²SCAN's Fermi level to the bulk's HSE06 band edges through the electrostatic potential in that middle, with spin–orbit coupling in the valence edge. It and the interface energy are means of the cell's two interfaces. The interface energy is against the bulk semiconductor and the strained contact, whose strain energy is the learned potential's, at the chemical potentials given, which are in the middle of any range that is left free, and against the pure element for any added atoms. That with no reservoir has each cell at the potentials that favour it least, of those that the two crystals allow with the difference between the two mixed elements held as given. A relaxation has settled once its forces are under 0.12 eV/Å and the next step promises under 0.03 eV, or once they are under 0.35 eV/Å and two steps have gained under 0.03 eV.", "check_against_measurements": {"summary": "The calculated electron barriers were compared with 84 published values, for cleanly laid metals and a few silicides on 16 semiconductors, and their difference between two semiconductors under one contact was 0.42 eV off (root mean square), or 0.38 eV without two partly finished cases. Diamond, SiC, GaN and ZnO were then set aside, as their barriers had been 0.6 to 1.2 eV off in separate checks of changing the contact, and on the other eleven it was 0.30 eV off, against 0.58 eV for predicting none, with barriers that were 0.16 eV too low on average, and nearly 0.4 eV on ZnS, ZnTe and CdTe. The difference between two contacts on one III–V crystal was worse than predicting none, and so was that between two nitrides or other such compounds on Si or Ge. On Ge, counting a later comparison, six of the seven contacts that were calculated under 0.35 eV measure 0.49 to 0.60. The ordered alloys, InAs, GaSb, AlSb, AlP, BP, BAs, BeTe, CdSe, the polar faces of CdS, compound contacts on any of these but Si and Ge, hole barriers, interface energies and the effect of changing the face are unchecked.", "properties": {"electron barrier": {"bar": "missed, with an error in a change of 0.42 eV, against a bar of 0.40 and 1.50 for predicting no change, once two partly finished cases are counted", "least_change_taken_as_resolved": "0.45 eV"}}, "failed": {"a barrier's change between two contacts on one III–V crystal": "an error in a change of 0.22 eV, against a bar of 0.40 and 0.17 for predicting no change", "a barrier's change between two nitrides or other such compounds on Si or Ge": "an error in a change of 0.36 eV, against a bar of 0.40 and 0.26 for predicting no change"}}, "notes": ["arsenic's chemical potential is against its layers as r²SCAN relaxed them, which lie much further apart than in grey arsenic", "every interface is clean and at 0 K; the search lets the outer 3 to 4 Å of each crystal mix, which for a reactive metal can take up most or all of the contact, as that may be only 11 Å thick", "the search is short and can miss the lowest arrangement, and the barriers have no image lowering or band bending", "the k-mesh is shifted to leave out the zone's centre, so states at a band's very edge aren't sampled; a negative barrier means that the Fermi level lies in the band, and its size is rough", "VASP supplied the band edges' small steps from the k-mesh to the true extrema, and the spin–orbit shift", "the two mixed elements' chemical potentials differ as the energies of formation of GaAs and GaSb do, or as nearly as the contact allows", "Ga₂AsSb is an ordered crystal, which stands for the alloy with equal parts", "a parent compound's calculated gap is 0.2 to 0.4 eV too narrow, so this crystal's is probably narrower than the real alloy's"], "caution": "Some of these results are doubtful; see the notes after them.", "electron_barrier_eV": 0.08, "hole_barrier_eV": 0.33, "hse06_band_gap_eV": 0.41, "interface_energy_J_per_m2": 0.73, "interface_energy_with_no_reservoir_J_per_m2": 0.82, "values_are": "means over the cells", "cells_without_a_result": 0, "barrier_standard_error_eV": 0.07, "barrier_standard_error_is": "from the 0.14 eV by which such a contact's cells usually scatter", "chemical_potentials_against_the_elements_eV": {"Ga": -0.2, "As": -0.63, "Sb": -0.2, "Al": 0.0}, "cells": [{"contact_face": "(110)", "contact_strains_percent": [4.6, -1.4], "area_angstrom2": 69.7, "formula": "Al50As16Ga28Sb16", "electron_barrier_eV": 0.08, "hole_barrier_eV": 0.33, "interface_energy_J_per_m2": 0.65, "rough_electron_barriers_at_the_semiconductors_upper_and_lower_faces_from_the_field_in_its_middle_eV": [0.17, -0.01], "k_mesh": [4, 4, 1], "largest_force_eV_per_angstrom": 0.049, "relaxation_settled": true, "thickest_mixed_layer_angstrom": 0.0, "contact_atoms": 50, "contact_atoms_over_3.6_angstrom_from_the_semiconductors": 38, "structure_from_the_learned_potential": {"lattice_angstrom": [[8.351, 0.0, 0.0], [0.0, 8.351, 0.0], [0.008, -0.638, 34.988]], "species": ["Al", "Al", "Al", "Al", "Al", "Al", "Al", "Al", "Al", "Al", "Al", "Al", "Al", "Al", "Al", "Al", "Sb", "Sb", "Sb", "Sb", "Ga", "Ga", "Ga", "Ga", "As", "As", "As", "As", "Ga", "Ga", "Ga", "Ga", "Sb", "Sb", "Sb", "Sb", "Ga", "Ga", "Ga", "Ga", "As", "As", "As", "As", "Ga", "Ga", "Ga", "Ga", "Sb", "Sb", "Sb", "Sb", "Ga", "Ga", "Ga", "Ga", "As", "As", "As", "As", "Ga", "Ga", "Ga", "Ga", "Sb", "Sb", "Sb", "Sb", "Ga", "Ga", "Ga", "Ga", "As", "As", "As", "As", "Al", "Al", "Al", "Al", "Al", "Al", "Al", "Al", "Al", "Al", "Al", "Al", "Al", "Al", "Al", "Al", "Al", "Al", "Al", "Al", "Al", "Al", "Al", "Al", "Al", "Al", "Al", "Al", "Al", "Al", "Al", "Al", "Al", "Al"], "cartesian_positions_angstrom": [[2.087, 2.76, -14.634], [2.087, 5.621, -14.631], [6.263, 5.621, -14.631], [6.262, 2.76, -14.634], [2.088, 0.012, -14.602], [6.264, 0.012, -14.602], [4.175, 4.186, -13.358], [8.351, 4.185, -13.358], [8.352, 7.013, -13.236], [4.177, 1.362, -13.228], [4.176, 7.013, -13.236], [8.352, 1.362, -13.228], [2.09, 5.523, -11.894], [6.259, 2.844, -11.888], [6.266, 5.523, -11.894], [2.084, 2.844, -11.888], [8.348, 2.077, -10.297], [4.178, 6.285, -10.302], [4.172, 2.077, -10.297], [8.353, 6.285, -10.302], [8.354, 4.183, -8.674], [4.179, 4.183, -8.674], [4.178, 8.356, -8.678], [8.354, 8.356, -8.678], [6.266, 8.356, -7.292], [6.266, 4.181, -7.292], [2.09, 0.004, -7.292], [2.09, 4.181, -7.292], [6.264, 6.264, -5.906], [6.264, 2.099, -5.906], [2.088, 6.264, -5.906], [2.088, 2.099, -5.906], [8.351, 6.264, -4.326], [0.0, 2.088, -4.326], [4.176, 6.264, -4.326], [4.176, 2.088, -4.326], [0.0, 0.0, -2.748], [0.0, 4.176, -2.748], [4.176, 0.0, -2.748], [4.176, 4.176, -2.748], [6.264, 8.351, -1.374], [6.264, 4.176, -1.374], [2.088, 0.0, -1.374], [2.088, 4.176, -1.374], [6.264, 6.264, 0.0], [6.264, 2.088, 0.0], [2.088, 6.264, 0.0], [2.088, 2.088, 0.0], [8.351, 6.264, 1.579], [0.0, 2.088, 1.579], [4.176, 6.264, 1.579], [4.176, 2.088, 1.579], [0.0, 0.0, 3.158], [0.0, 4.176, 3.158], [4.176, 0.0, 3.158], [4.176, 4.176, 3.158], [6.264, 8.351, 4.531], [6.264, 4.176, 4.531], [2.088, 0.0, 4.531], [2.088, 4.176, 4.531], [6.262, 6.264, 5.917], [6.262, 2.089, 5.897], [2.086, 6.264, 5.918], [2.086, 2.089, 5.897], [4.174, 2.082, 7.474], [-0.002, 2.082, 7.474], [-0.002, 6.261, 7.515], [4.174, 6.261, 7.515], [4.175, 4.149, 9.075], [-0.0, 4.149, 9.075], [4.177, 0.018, 9.082], [0.001, 0.018, 9.082], [6.265, 0.021, 10.481], [2.09, 0.021, 10.482], [2.087, 4.135, 10.479], [6.263, 4.135, 10.479], [2.088, 6.25, 11.839], [6.264, 6.25, 11.839], [6.262, 2.081, 11.969], [2.086, 2.081, 11.969], [-0.003, 3.514, 13.398], [4.173, 3.514, 13.398], [4.17, 0.772, 13.437], [-0.006, 0.772, 13.437], [4.173, 6.33, 13.438], [-0.003, 6.33, 13.438], [2.086, 4.924, 14.692], [6.262, 4.924, 14.692], [6.261, 7.732, 14.728], [2.085, 7.732, 14.728], [2.086, 2.154, 14.748], [6.262, 2.154, 14.748], [0.0, 3.539, 16.151], [4.176, 3.54, 16.151], [0.0, 6.328, 16.153], [4.176, 6.328, 16.153], [0.001, 0.767, 16.195], [4.177, 0.767, 16.195], [6.266, 4.94, 17.515], [2.091, 4.94, 17.515], [6.266, 7.717, 17.542], [2.09, 7.717, 17.542], [6.267, 2.16, 17.538], [2.091, 2.16, 17.538], [4.18, 6.329, 18.953], [0.005, 6.329, 18.953], [4.181, 0.761, 18.97], [0.005, 0.761, 18.97], [4.182, 3.554, 18.92], [0.007, 3.554, 18.92]]}, "structure_relaxed_in_r2scan": {"lattice_angstrom": [[8.351, 0.0, 0.0], [0.0, 8.351, 0.0], [0.003, -0.602, 35.084]], "species": ["Al", "Al", "Al", "Al", "Al", "Al", "Al", "Al", "Al", "Al", "Al", "Al", "Al", "Al", "Al", "Al", "Sb", "Sb", "Sb", "Sb", "Ga", "Ga", "Ga", "Ga", "As", "As", "As", "As", "Ga", "Ga", "Ga", "Ga", "Sb", "Sb", "Sb", "Sb", "Ga", "Ga", "Ga", "Ga", "As", "As", "As", "As", "Ga", "Ga", "Ga", "Ga", "Sb", "Sb", "Sb", "Sb", "Ga", "Ga", "Ga", "Ga", "As", "As", "As", "As", "Ga", "Ga", "Ga", "Ga", "Sb", "Sb", "Sb", "Sb", "Ga", "Ga", "Ga", "Ga", "As", "As", "As", "As", "Al", "Al", "Al", "Al", "Al", "Al", "Al", "Al", "Al", "Al", "Al", "Al", "Al", "Al", "Al", "Al", "Al", "Al", "Al", "Al", "Al", "Al", "Al", "Al", "Al", "Al", "Al", "Al", "Al", "Al", "Al", "Al", "Al", "Al"], "cartesian_positions_angstrom": [[2.086, 2.739, -14.697], [2.087, 5.596, -14.704], [6.262, 5.596, -14.704], [6.262, 2.739, -14.697], [2.086, -0.012, -14.736], [6.262, -0.012, -14.736], [4.175, 4.193, -13.368], [8.351, 4.193, -13.368], [8.35, 7.018, -13.33], [4.174, 1.343, -13.335], [4.175, 7.018, -13.33], [8.35, 1.343, -13.335], [2.088, 5.574, -11.89], [6.264, 2.862, -11.908], [6.263, 5.574, -11.89], [2.088, 2.862, -11.908], [8.352, 2.107, -10.291], [4.176, 6.264, -10.26], [4.176, 2.107, -10.291], [8.352, 6.264, -10.26], [8.352, 4.178, -8.627], [4.176, 4.178, -8.627], [4.177, 8.369, -8.671], [8.352, 8.369, -8.671], [6.264, 8.358, -7.29], [6.264, 4.176, -7.256], [2.089, 0.006, -7.29], [2.089, 4.176, -7.256], [6.264, 6.266, -5.904], [6.264, 2.09, -5.901], [2.088, 6.266, -5.904], [2.088, 2.09, -5.901], [8.351, 6.264, -4.326], [0.0, 2.088, -4.326], [4.176, 6.264, -4.326], [4.176, 2.088, -4.326], [0.0, 0.0, -2.748], [0.0, 4.176, -2.748], [4.176, 0.0, -2.748], [4.176, 4.176, -2.748], [6.264, 8.351, -1.374], [6.264, 4.176, -1.374], [2.088, 0.0, -1.374], [2.088, 4.176, -1.374], [6.264, 6.264, 0.0], [6.264, 2.088, 0.0], [2.088, 6.264, 0.0], [2.088, 2.088, 0.0], [8.351, 6.264, 1.579], [0.0, 2.088, 1.579], [4.176, 6.264, 1.579], [4.176, 2.088, 1.579], [0.0, 0.0, 3.158], [0.0, 4.176, 3.158], [4.176, 0.0, 3.158], [4.176, 4.176, 3.158], [6.264, 8.351, 4.531], [6.264, 4.176, 4.531], [2.088, 0.0, 4.531], [2.088, 4.176, 4.531], [6.263, 6.264, 5.918], [6.263, 2.086, 5.904], [2.087, 6.264, 5.918], [2.087, 2.086, 5.904], [4.175, 2.077, 7.476], [-0.001, 2.077, 7.476], [-0.001, 6.266, 7.503], [4.175, 6.266, 7.503], [4.175, 4.157, 9.06], [-0.001, 4.157, 9.06], [4.175, 0.01, 9.084], [-0.0, 0.01, 9.084], [6.263, 0.019, 10.476], [2.087, 0.019, 10.476], [2.087, 4.135, 10.452], [6.263, 4.135, 10.451], [2.087, 6.237, 11.828], [6.262, 6.237, 11.828], [6.262, 2.087, 11.952], [2.086, 2.087, 11.952], [-0.001, 3.513, 13.388], [4.175, 3.513, 13.388], [4.175, 0.78, 13.411], [-0.0, 0.78, 13.411], [4.175, 6.333, 13.432], [-0.001, 6.333, 13.432], [2.087, 4.929, 14.736], [6.263, 4.929, 14.736], [6.263, 7.734, 14.767], [2.087, 7.734, 14.767], [2.087, 2.158, 14.782], [6.263, 2.158, 14.782], [-0.0, 3.518, 16.179], [4.176, 3.518, 16.179], [0.0, 6.32, 16.164], [4.176, 6.32, 16.164], [0.001, 0.792, 16.197], [4.176, 0.792, 16.197], [6.264, 4.94, 17.557], [2.088, 4.94, 17.557], [6.265, 7.719, 17.555], [2.089, 7.719, 17.555], [6.264, 2.16, 17.558], [2.089, 2.16, 17.558], [4.177, 6.332, 18.961], [0.001, 6.332, 18.961], [4.177, 0.769, 18.965], [0.001, 0.769, 18.965], [4.176, 3.563, 18.974], [0.001, 3.563, 18.974]]}}, {"contact_face": "(100)", "contact_strains_percent": [-1.4, -1.4], "area_angstrom2": 69.7, "formula": "Al56As20Ga32Sb16", "electron_barrier_eV": 0.08, "hole_barrier_eV": 0.33, "interface_energy_J_per_m2": 0.81, "k_mesh": [4, 4, 1], "largest_force_eV_per_angstrom": 0.055, "relaxation_settled": true, "thickest_mixed_layer_angstrom": 0.0, "contact_atoms": 56, "contact_atoms_over_3.6_angstrom_from_the_semiconductors": 45, "structure_from_the_learned_potential": {"lattice_angstrom": [[8.351, 0.0, 0.0], [0.0, 8.351, 0.0], [1.406, -1.408, 39.03]], "species": ["Al", "Al", "Al", "Al", "Al", "Al", "Al", "Al", "Al", "Al", "Al", "Al", "Al", "Al", "As", "As", "As", "As", "Ga", "Ga", "Ga", "Ga", "Sb", "Sb", "Sb", "Sb", "Ga", "Ga", "Ga", "Ga", "As", "As", "As", "As", "Ga", "Ga", "Ga", "Ga", "Sb", "Sb", "Sb", "Sb", "Ga", "Ga", "Ga", "Ga", "As", "As", "As", "As", "Ga", "Ga", "Ga", "Ga", "Sb", "Sb", "Sb", "Sb", "Ga", "Ga", "Ga", "Ga", "As", "As", "As", "As", "Ga", "Ga", "Ga", "Ga", "Sb", "Sb", "Sb", "Sb", "Ga", "Ga", "Ga", "Ga", "As", "As", "As", "As", "Al", "Al", "Al", "Al", "Al", "Al", "Al", "Al", "Al", "Al", "Al", "Al", "Al", "Al", "Al", "Al", "Al", "Al", "Al", "Al", "Al", "Al", "Al", "Al", "Al", "Al", "Al", "Al", "Al", "Al", "Al", "Al", "Al", "Al", "Al", "Al", "Al", "Al", "Al", "Al", "Al", "Al"], "cartesian_positions_angstrom": [[4.122, 3.494, -16.857], [4.125, 0.698, -16.857], [6.984, 3.502, -16.787], [6.983, 0.691, -16.788], [1.451, 6.275, -16.799], [1.366, 3.48, -16.766], [6.943, 6.27, -16.788], [1.369, 0.721, -16.765], [4.196, 6.273, -16.731], [5.517, 2.097, -15.007], [0.021, 4.862, -14.73], [0.022, 7.697, -14.729], [4.155, 4.767, -14.496], [4.16, 7.787, -14.496], [6.314, 4.209, -13.276], [6.315, 8.334, -13.268], [2.041, 4.26, -13.265], [2.043, 8.29, -13.262], [2.078, 2.101, -11.953], [6.281, 2.099, -11.834], [2.067, 6.274, -11.79], [6.278, 6.271, -11.771], [4.15, 2.094, -10.31], [0.035, 2.094, -10.28], [4.166, 6.27, -10.229], [0.005, 6.269, -10.193], [4.175, 4.166, -8.675], [4.175, 0.022, -8.675], [0.004, 4.163, -8.653], [8.355, 0.025, -8.653], [6.261, 8.37, -7.292], [6.262, 4.167, -7.292], [2.093, 0.015, -7.287], [2.094, 4.171, -7.286], [6.262, 6.269, -5.915], [6.262, 2.094, -5.902], [2.089, 6.269, -5.91], [2.089, 2.093, -5.901], [8.351, 6.264, -4.326], [0.0, 2.088, -4.326], [4.176, 6.264, -4.326], [4.176, 2.088, -4.326], [0.0, 0.0, -2.748], [0.0, 4.176, -2.748], [4.176, 0.0, -2.748], [4.176, 4.176, -2.748], [6.264, 8.351, -1.374], [6.264, 4.176, -1.374], [2.088, 0.0, -1.374], [2.088, 4.176, -1.374], [6.264, 6.264, 0.0], [6.264, 2.088, 0.0], [2.088, 6.264, 0.0], [2.088, 2.088, 0.0], [8.351, 6.264, 1.579], [0.0, 2.088, 1.579], [4.176, 6.264, 1.579], [4.176, 2.088, 1.579], [0.0, 0.0, 3.158], [0.0, 4.176, 3.158], [4.176, 0.0, 3.158], [4.176, 4.176, 3.158], [6.264, 8.351, 4.531], [6.264, 4.176, 4.531], [2.088, 0.0, 4.531], [2.088, 4.176, 4.531], [6.256, 6.264, 5.894], [6.255, 2.089, 5.909], [2.092, 6.264, 5.894], [2.093, 2.089, 5.909], [-0.001, 6.258, 7.464], [-0.001, 2.084, 7.485], [4.174, 6.256, 7.503], [4.174, 2.083, 7.532], [0.004, -0.015, 9.045], [0.001, 4.181, 9.048], [4.175, 8.334, 9.102], [4.176, 4.181, 9.106], [2.065, 8.291, 10.542], [2.064, 4.216, 10.542], [6.29, 8.289, 10.54], [6.289, 4.215, 10.545], [1.438, 2.077, 11.774], [6.914, 2.075, 11.777], [6.969, 6.256, 12.015], [1.385, 6.254, 12.017], [4.184, 0.752, 12.208], [4.18, 3.4, 12.213], [2.772, 4.88, 14.041], [2.773, 7.63, 14.037], [5.582, 7.63, 14.042], [5.584, 4.878, 14.042], [-0.0, 2.08, 14.061], [-0.001, 7.689, 14.084], [0.0, 4.821, 14.082], [2.742, 2.075, 14.18], [5.612, 2.076, 14.185], [1.388, 3.484, 16.126], [1.384, 0.682, 16.126], [1.389, 6.258, 16.118], [6.969, 3.482, 16.13], [6.972, 0.681, 16.133], [6.963, 6.258, 16.122], [4.179, 3.496, 16.141], [4.178, 0.668, 16.14], [4.176, 6.258, 16.029], [0.011, 2.084, 18.162], [0.01, 7.637, 18.182], [0.006, 4.873, 18.165], [5.574, 2.082, 18.164], [5.573, 7.642, 18.155], [5.573, 4.872, 18.17], [2.787, 2.084, 18.159], [2.786, 7.638, 18.15], [2.783, 4.871, 18.154], [6.963, 0.689, 20.189], [6.965, 6.255, 20.223], [6.964, 3.477, 20.22], [4.153, 0.688, 20.17], [4.181, 6.254, 20.194], [4.182, 3.48, 20.198], [1.393, 0.69, 20.238], [1.409, 6.254, 20.21], [1.41, 3.48, 20.205]]}, "structure_relaxed_in_r2scan": {"lattice_angstrom": [[8.351, 0.0, 0.0], [0.0, 8.351, 0.0], [1.432, -1.389, 38.933]], "species": ["Al", "Al", "Al", "Al", "Al", "Al", "Al", "Al", "Al", "Al", "Al", "Al", "Al", "Al", "As", "As", "As", "As", "Ga", "Ga", "Ga", "Ga", "Sb", "Sb", "Sb", "Sb", "Ga", "Ga", "Ga", "Ga", "As", "As", "As", "As", "Ga", "Ga", "Ga", "Ga", "Sb", "Sb", "Sb", "Sb", "Ga", "Ga", "Ga", "Ga", "As", "As", "As", "As", "Ga", "Ga", "Ga", "Ga", "Sb", "Sb", "Sb", "Sb", "Ga", "Ga", "Ga", "Ga", "As", "As", "As", "As", "Ga", "Ga", "Ga", "Ga", "Sb", "Sb", "Sb", "Sb", "Ga", "Ga", "Ga", "Ga", "As", "As", "As", "As", "Al", "Al", "Al", "Al", "Al", "Al", "Al", "Al", "Al", "Al", "Al", "Al", "Al", "Al", "Al", "Al", "Al", "Al", "Al", "Al", "Al", "Al", "Al", "Al", "Al", "Al", "Al", "Al", "Al", "Al", "Al", "Al", "Al", "Al", "Al", "Al", "Al", "Al", "Al", "Al", "Al", "Al"], "cartesian_positions_angstrom": [[4.114, 3.507, -16.867], [4.115, 0.668, -16.887], [6.986, 3.5, -16.811], [6.987, 0.661, -16.812], [1.429, 6.276, -16.808], [1.364, 3.465, -16.799], [6.91, 6.256, -16.774], [1.373, 0.691, -16.806], [4.156, 6.279, -16.743], [5.508, 2.068, -15.064], [0.024, 4.836, -14.766], [0.017, 7.712, -14.766], [4.193, 4.773, -14.514], [4.16, 7.797, -14.514], [6.337, 4.249, -13.26], [6.325, 8.313, -13.259], [2.058, 4.269, -13.284], [2.039, 8.292, -13.273], [2.089, 2.105, -11.968], [6.29, 2.103, -11.852], [2.068, 6.275, -11.804], [6.272, 6.277, -11.743], [4.157, 2.099, -10.321], [0.045, 2.101, -10.295], [4.154, 6.273, -10.222], [0.014, 6.276, -10.192], [4.175, 4.161, -8.685], [4.175, 0.033, -8.687], [0.005, 4.162, -8.664], [8.359, 0.036, -8.666], [6.262, 8.375, -7.298], [6.261, 4.166, -7.296], [2.096, 0.021, -7.287], [2.095, 4.169, -7.287], [6.263, 6.27, -5.922], [6.262, 2.093, -5.904], [2.089, 6.269, -5.916], [2.089, 2.094, -5.902], [8.351, 6.264, -4.326], [0.0, 2.088, -4.326], [4.176, 6.264, -4.326], [4.176, 2.088, -4.326], [0.0, 0.0, -2.748], [0.0, 4.176, -2.748], [4.176, 0.0, -2.748], [4.176, 4.176, -2.748], [6.264, 8.351, -1.374], [6.264, 4.176, -1.374], [2.088, 0.0, -1.374], [2.088, 4.176, -1.374], [6.264, 6.264, 0.0], [6.264, 2.088, 0.0], [2.088, 6.264, 0.0], [2.088, 2.088, 0.0], [8.351, 6.264, 1.579], [0.0, 2.088, 1.579], [4.176, 6.264, 1.579], [4.176, 2.088, 1.579], [0.0, 0.0, 3.158], [0.0, 4.176, 3.158], [4.176, 0.0, 3.158], [4.176, 4.176, 3.158], [6.264, 8.351, 4.531], [6.264, 4.176, 4.531], [2.088, 0.0, 4.531], [2.088, 4.176, 4.531], [6.237, 6.262, 5.91], [6.239, 2.088, 5.922], [2.094, 6.264, 5.912], [2.097, 2.087, 5.924], [-0.014, 6.25, 7.453], [-0.011, 2.075, 7.472], [4.165, 6.265, 7.531], [4.168, 2.086, 7.554], [-0.009, -0.025, 9.034], [-0.008, 4.169, 9.038], [4.166, 8.34, 9.149], [4.162, 4.187, 9.142], [2.014, 8.283, 10.556], [2.024, 4.221, 10.563], [6.308, 8.299, 10.566], [6.301, 4.238, 10.561], [1.453, 2.07, 11.813], [6.905, 2.103, 11.817], [6.94, 6.262, 12.069], [1.406, 6.252, 12.078], [4.192, 0.759, 12.29], [4.185, 3.402, 12.298], [2.766, 4.872, 14.095], [2.764, 7.639, 14.098], [5.591, 7.637, 14.109], [5.588, 4.887, 14.108], [0.009, 2.082, 14.102], [0.007, 7.699, 14.126], [-0.006, 4.821, 14.106], [2.728, 2.078, 14.236], [5.64, 2.084, 14.238], [1.378, 3.476, 16.153], [1.374, 0.684, 16.168], [1.389, 6.256, 16.142], [6.976, 3.472, 16.185], [6.982, 0.689, 16.189], [6.98, 6.26, 16.175], [4.184, 3.49, 16.181], [4.186, 0.668, 16.179], [4.182, 6.259, 16.096], [0.015, 2.09, 18.148], [0.006, 7.635, 18.158], [0.016, 4.883, 18.141], [5.575, 2.082, 18.153], [5.581, 7.633, 18.119], [5.58, 4.87, 18.115], [2.783, 2.096, 18.155], [2.773, 7.635, 18.123], [2.789, 4.88, 18.111], [6.973, 0.694, 20.096], [6.957, 6.247, 20.122], [6.968, 3.485, 20.104], [4.162, 0.696, 20.077], [4.184, 6.258, 20.074], [4.184, 3.487, 20.097], [1.394, 0.698, 20.131], [1.415, 6.251, 20.112], [1.416, 3.491, 20.1]]}}, {"contact_face": "(111)", "contact_strains_percent": [2.5, -1.4], "area_angstrom2": 104.6, "formula": "Al75As24Ga42Sb24", "electron_barrier_eV": 0.14, "hole_barrier_eV": 0.27, "interface_energy_J_per_m2": 0.78, "k_mesh": [4, 2, 1], "largest_force_eV_per_angstrom": 0.063, "relaxation_settled": true, "thickest_mixed_layer_angstrom": 0.0, "contact_atoms": 75, "contact_atoms_over_3.6_angstrom_from_the_semiconductors": 60, "structure_from_the_learned_potential": {"lattice_angstrom": [[-8.351, 0.0, 0.0], [-4.176, -12.527, 0.0], [-0.05, 3.71, 35.254]], "species": ["Al", "Al", "Al", "Al", "Al", "Al", "Al", "Al", "Al", "Al", "Al", "Al", "Al", "Al", "Al", "Al", "Al", "Al", "Al", "Al", "Al", "Al", "Al", "Sb", "Sb", "Sb", "Sb", "Sb", "Sb", "Ga", "Ga", "Ga", "Ga", "Ga", "Ga", "As", "As", "As", "As", "As", "As", "Ga", "Ga", "Ga", "Ga", "Ga", "Ga", "Sb", "Sb", "Sb", "Sb", "Sb", "Sb", "Ga", "Ga", "Ga", "Ga", "Ga", "Ga", "As", "As", "As", "As", "As", "As", "Ga", "Ga", "Ga", "Ga", "Ga", "Ga", "Sb", "Sb", "Sb", "Sb", "Sb", "Sb", "Ga", "Ga", "Ga", "Ga", "Ga", "Ga", "As", "As", "As", "As", "As", "As", "Ga", "Ga", "Ga", "Ga", "Ga", "Ga", "Sb", "Sb", "Sb", "Sb", "Sb", "Sb", "Ga", "Ga", "Ga", "Ga", "Ga", "Ga", "As", "As", "As", "As", "As", "As", "Al", "Al", "Al", "Al", "Al", "Al", "Al", "Al", "Al", "Al", "Al", "Al", "Al", "Al", "Al", "Al", "Al", "Al", "Al", "Al", "Al", "Al", "Al", "Al", "Al", "Al", "Al", "Al", "Al", "Al", "Al", "Al", "Al", "Al", "Al", "Al", "Al", "Al", "Al", "Al", "Al", "Al", "Al", "Al", "Al", "Al", "Al", "Al", "Al", "Al", "Al", "Al"], "cartesian_positions_angstrom": [[-6.91, -10.398, -14.326], [-9.726, -10.397, -14.326], [-8.312, -7.848, -14.302], [-6.944, -0.307, -14.228], [-11.139, -7.863, -14.246], [-2.746, -2.851, -14.143], [-6.939, -5.269, -14.209], [-9.675, -5.266, -14.209], [-5.493, -7.86, -14.238], [-1.328, -0.317, -14.214], [-4.143, -10.365, -14.212], [-5.518, -2.85, -14.137], [-4.139, -0.315, -14.216], [-4.132, -5.324, -14.13], [-8.301, -2.798, -14.142], [-9.686, -8.83, -12.185], [-6.949, -8.851, -12.174], [-2.169, -6.36, -11.949], [-10.486, -11.391, -11.897], [-2.1, -1.588, -11.892], [-6.275, -1.584, -11.9], [-6.168, -6.375, -11.936], [-6.217, -11.413, -11.892], [-4.176, -10.486, -10.368], [-8.348, -6.242, -10.335], [-4.187, -2.018, -10.296], [-8.36, -2.101, -10.32], [-8.348, -10.5, -10.272], [-4.165, -6.187, -10.237], [-4.174, -12.536, -8.698], [-4.171, -8.36, -8.731], [-8.348, -4.178, -8.694], [-4.174, -4.096, -8.662], [-8.348, -8.318, -8.674], [-4.177, -0.047, -8.564], [-10.446, -8.358, -7.31], [-2.08, -4.158, -7.298], [-6.249, -8.361, -7.31], [-6.267, -4.157, -7.295], [-10.465, -12.522, -7.262], [-6.237, -12.524, -7.265], [-10.442, -10.432, -5.904], [-10.443, -6.257, -5.919], [-6.261, -10.435, -5.905], [-6.26, -6.258, -5.92], [-6.267, -2.085, -5.899], [-2.085, -2.085, -5.9], [-8.351, -10.439, -4.326], [-8.351, -6.264, -4.326], [-4.176, -10.439, -4.326], [-4.176, -6.264, -4.326], [-4.176, -2.088, -4.326], [-8.351, -2.088, -4.326], [-8.351, -8.351, -2.748], [-8.351, -4.176, -2.748], [-4.176, -8.351, -2.748], [-4.176, -4.176, -2.748], [-8.351, -12.527, -2.748], [0.0, 0.0, -2.748], [-10.439, -8.351, -1.374], [-2.088, -4.176, -1.374], [-6.264, -8.351, -1.374], [-6.264, -4.176, -1.374], [-10.439, -12.527, -1.374], [-6.264, -12.527, -1.374], [-10.439, -10.439, 0.0], [-10.439, -6.264, 0.0], [-6.264, -10.439, 0.0], [-6.264, -6.264, 0.0], [-6.264, -2.088, 0.0], [-2.088, -2.088, 0.0], [-8.351, -10.439, 1.579], [-8.351, -6.264, 1.579], [-4.176, -10.439, 1.579], [-4.176, -6.264, 1.579], [-4.176, -2.088, 1.579], [-8.351, -2.088, 1.579], [-8.351, -8.351, 3.158], [-8.351, -4.176, 3.158], [-4.176, -8.351, 3.158], [-4.176, -4.176, 3.158], [-8.351, -12.527, 3.158], [0.0, 0.0, 3.158], [-10.439, -8.351, 4.531], [-2.088, -4.176, 4.531], [-6.264, -8.351, 4.531], [-6.264, -4.176, 4.531], [-10.439, -12.527, 4.531], [-6.264, -12.527, 4.531], [-10.44, -10.432, 5.895], [-10.428, -6.262, 5.931], [-6.267, -10.432, 5.895], [-6.277, -6.263, 5.93], [-6.264, -2.094, 5.898], [-2.092, -2.094, 5.897], [-4.178, -10.431, 7.462], [-8.354, -2.188, 7.482], [-4.177, -6.274, 7.491], [-4.178, -2.082, 7.48], [-8.354, -10.346, 7.486], [-8.352, -6.274, 7.578], [-8.353, -0.052, 8.938], [-8.35, -12.463, 8.98], [-4.175, -4.176, 9.058], [-4.172, -8.364, 9.081], [-8.352, -4.196, 9.206], [-8.35, -8.344, 9.218], [-10.458, -12.518, 10.406], [-6.247, -12.513, 10.408], [-6.197, -8.401, 10.549], [-10.501, -8.401, 10.55], [-6.187, -4.178, 10.547], [-2.165, -4.177, 10.547], [-5.594, -6.294, 11.805], [-2.763, -6.295, 11.806], [-2.628, -2.042, 11.812], [-5.728, -2.044, 11.814], [-5.549, -10.526, 11.837], [-11.151, -10.528, 11.839], [-8.349, -0.734, 12.055], [-4.182, -1.578, 13.992], [-6.99, -11.589, 14.054], [-9.731, -11.588, 14.051], [-4.186, -6.625, 14.088], [-6.996, -6.612, 14.083], [-9.724, -6.614, 14.083], [-5.57, -4.103, 14.12], [-2.795, -4.105, 14.118], [-8.359, -9.102, 14.187], [-4.185, -11.593, 14.134], [-1.406, -1.638, 14.165], [-6.958, -1.641, 14.168], [-8.357, -4.118, 14.19], [-5.585, -9.079, 14.176], [-11.138, -9.078, 14.175], [-8.358, -2.456, 16.466], [-2.803, -2.437, 16.422], [-9.759, -4.96, 16.425], [-5.562, -2.437, 16.424], [-4.184, -4.944, 16.408], [-2.788, -7.436, 16.427], [-6.959, -4.961, 16.428], [-5.583, -7.436, 16.428], [-4.185, -9.957, 16.438], [-8.36, -7.472, 16.453], [-6.963, -9.994, 16.439], [-5.583, -12.459, 16.414], [-9.757, -9.996, 16.433], [-8.359, -12.478, 16.427], [-11.136, -12.46, 16.416], [-1.422, -3.276, 18.74], [-4.184, -3.295, 18.716], [-2.803, -5.82, 18.704], [-6.945, -3.275, 18.74], [-5.57, -5.818, 18.706], [-4.187, -8.328, 18.701], [-8.362, -5.781, 18.689], [-6.969, -8.352, 18.703], [-5.58, -10.839, 18.777], [-9.754, -8.351, 18.696], [-8.361, -10.846, 18.766], [-2.798, -0.801, 18.761], [-11.138, -10.842, 18.776], [-5.569, -0.801, 18.76], [-8.36, -0.778, 18.702]]}, "structure_relaxed_in_r2scan": {"lattice_angstrom": [[-8.351, 0.0, 0.0], [-4.176, -12.527, 0.0], [-0.034, 3.797, 35.352]], "species": ["Al", "Al", "Al", "Al", "Al", "Al", "Al", "Al", "Al", "Al", "Al", "Al", "Al", "Al", "Al", "Al", "Al", "Al", "Al", "Al", "Al", "Al", "Al", "Sb", "Sb", "Sb", "Sb", "Sb", "Sb", "Ga", "Ga", "Ga", "Ga", "Ga", "Ga", "As", "As", "As", "As", "As", "As", "Ga", "Ga", "Ga", "Ga", "Ga", "Ga", "Sb", "Sb", "Sb", "Sb", "Sb", "Sb", "Ga", "Ga", "Ga", "Ga", "Ga", "Ga", "As", "As", "As", "As", "As", "As", "Ga", "Ga", "Ga", "Ga", "Ga", "Ga", "Sb", "Sb", "Sb", "Sb", "Sb", "Sb", "Ga", "Ga", "Ga", "Ga", "Ga", "Ga", "As", "As", "As", "As", "As", "As", "Ga", "Ga", "Ga", "Ga", "Ga", "Ga", "Sb", "Sb", "Sb", "Sb", "Sb", "Sb", "Ga", "Ga", "Ga", "Ga", "Ga", "Ga", "As", "As", "As", "As", "As", "As", "Al", "Al", "Al", "Al", "Al", "Al", "Al", "Al", "Al", "Al", "Al", "Al", "Al", "Al", "Al", "Al", "Al", "Al", "Al", "Al", "Al", "Al", "Al", "Al", "Al", "Al", "Al", "Al", "Al", "Al", "Al", "Al", "Al", "Al", "Al", "Al", "Al", "Al", "Al", "Al", "Al", "Al", "Al", "Al", "Al", "Al", "Al", "Al", "Al", "Al", "Al", "Al"], "cartesian_positions_angstrom": [[-6.903, -10.399, -14.336], [-9.73, -10.401, -14.347], [-8.305, -7.858, -14.341], [-6.944, -0.326, -14.251], [-11.114, -7.858, -14.288], [-2.743, -2.844, -14.172], [-6.926, -5.272, -14.225], [-9.68, -5.265, -14.234], [-5.507, -7.852, -14.284], [-1.349, -0.335, -14.243], [-4.146, -10.39, -14.358], [-5.524, -2.853, -14.186], [-4.139, -0.324, -14.258], [-4.122, -5.341, -14.163], [-8.306, -2.804, -14.162], [-9.676, -8.836, -12.197], [-6.94, -8.846, -12.188], [-2.134, -6.339, -11.944], [-10.457, -11.385, -11.909], [-2.09, -1.592, -11.877], [-6.281, -1.597, -11.895], [-6.193, -6.348, -11.923], [-6.245, -11.4, -11.891], [-4.172, -10.491, -10.373], [-8.343, -6.216, -10.307], [-4.19, -2.037, -10.296], [-8.355, -2.083, -10.293], [-8.348, -10.529, -10.217], [-4.159, -6.199, -10.255], [-4.174, -12.524, -8.674], [-4.171, -8.36, -8.737], [-8.352, -4.161, -8.662], [-4.171, -4.12, -8.662], [-8.351, -8.315, -8.672], [-4.185, -0.074, -8.544], [-10.452, -8.361, -7.308], [-2.088, -4.156, -7.283], [-6.247, -8.36, -7.313], [-6.261, -4.159, -7.288], [-10.47, -12.529, -7.245], [-6.239, -12.528, -7.255], [-10.442, -10.432, -5.903], [-10.445, -6.263, -5.92], [-6.261, -10.432, -5.906], [-6.257, -6.265, -5.922], [-6.268, -2.09, -5.894], [-2.084, -2.084, -5.894], [-8.351, -10.439, -4.326], [-8.351, -6.264, -4.326], [-4.176, -10.439, -4.326], [-4.176, -6.264, -4.326], [-4.176, -2.088, -4.326], [-8.351, -2.088, -4.326], [-8.351, -8.351, -2.748], [-8.351, -4.176, -2.748], [-4.176, -8.351, -2.748], [-4.176, -4.176, -2.748], [-8.351, -12.527, -2.748], [0.0, 0.0, -2.748], [-10.439, -8.351, -1.374], [-2.088, -4.176, -1.374], [-6.264, -8.351, -1.374], [-6.264, -4.176, -1.374], [-10.439, -12.527, -1.374], [-6.264, -12.527, -1.374], [-10.439, -10.439, 0.0], [-10.439, -6.264, 0.0], [-6.264, -10.439, 0.0], [-6.264, -6.264, 0.0], [-6.264, -2.088, 0.0], [-2.088, -2.088, 0.0], [-8.351, -10.439, 1.579], [-8.351, -6.264, 1.579], [-4.176, -10.439, 1.579], [-4.176, -6.264, 1.579], [-4.176, -2.088, 1.579], [-8.351, -2.088, 1.579], [-8.351, -8.351, 3.158], [-8.351, -4.176, 3.158], [-4.176, -8.351, 3.158], [-4.176, -4.176, 3.158], [-8.351, -12.527, 3.158], [0.0, 0.0, 3.158], [-10.439, -8.351, 4.531], [-2.088, -4.176, 4.531], [-6.264, -8.351, 4.531], [-6.264, -4.176, 4.531], [-10.439, -12.527, 4.531], [-6.264, -12.527, 4.531], [-10.439, -10.435, 5.897], [-10.422, -6.267, 5.931], [-6.266, -10.433, 5.895], [-6.279, -6.268, 5.932], [-6.265, -2.093, 5.893], [-2.083, -2.094, 5.892], [-4.178, -10.431, 7.457], [-8.35, -2.188, 7.47], [-4.174, -6.287, 7.481], [-4.173, -2.09, 7.457], [-8.351, -10.336, 7.479], [-8.352, -6.289, 7.569], [-8.349, -0.053, 8.924], [-8.352, -12.469, 8.932], [-4.173, -4.18, 9.024], [-4.178, -8.374, 9.079], [-8.351, -4.207, 9.174], [-8.357, -8.351, 9.225], [-10.44, -12.517, 10.37], [-6.254, -12.519, 10.381], [-6.202, -8.406, 10.549], [-10.512, -8.416, 10.56], [-6.187, -4.183, 10.491], [-2.16, -4.186, 10.496], [-5.58, -6.278, 11.779], [-2.791, -6.279, 11.784], [-2.562, -2.078, 11.816], [-5.817, -2.071, 11.81], [-5.569, -10.55, 11.83], [-11.153, -10.565, 11.826], [-8.361, -0.819, 12.106], [-4.183, -1.599, 13.954], [-6.977, -11.589, 14.105], [-9.739, -11.595, 14.11], [-4.188, -6.619, 14.082], [-6.997, -6.588, 14.1], [-9.728, -6.609, 14.099], [-5.576, -4.112, 14.115], [-2.791, -4.112, 14.114], [-8.362, -9.096, 14.192], [-4.186, -11.597, 14.138], [-1.431, -1.641, 14.197], [-6.935, -1.644, 14.185], [-8.366, -4.117, 14.136], [-5.584, -9.071, 14.183], [-11.134, -9.068, 14.18], [-8.354, -2.447, 16.485], [-2.802, -2.427, 16.458], [-9.74, -4.944, 16.44], [-5.548, -2.432, 16.446], [-4.173, -4.927, 16.417], [-2.784, -7.443, 16.459], [-6.955, -4.938, 16.433], [-5.573, -7.432, 16.454], [-4.186, -9.96, 16.465], [-8.353, -7.483, 16.479], [-6.963, -9.979, 16.479], [-5.585, -12.454, 16.465], [-9.74, -9.977, 16.477], [-8.36, -12.5, 16.467], [-11.132, -12.46, 16.462], [-1.409, -3.269, 18.75], [-4.177, -3.284, 18.737], [-2.792, -5.787, 18.706], [-6.944, -3.265, 18.752], [-5.564, -5.778, 18.698], [-4.184, -8.319, 18.722], [-8.348, -5.781, 18.721], [-6.968, -8.314, 18.734], [-5.582, -10.802, 18.792], [-9.752, -8.316, 18.742], [-8.361, -10.822, 18.767], [-2.803, -0.787, 18.802], [-11.148, -10.805, 18.796], [-5.561, -0.784, 18.796], [-8.367, -0.757, 18.749]]}}, {"contact_face": "(100)", "contact_strains_percent": [4.6, 4.6], "area_angstrom2": 69.7, "formula": "Al52As16Ga32Sb20", "electron_barrier_eV": 0.03, "hole_barrier_eV": 0.38, "interface_energy_J_per_m2": 0.66, "rough_electron_barriers_at_the_semiconductors_upper_and_lower_faces_from_the_field_in_its_middle_eV": [0.11, -0.05], "k_mesh": [4, 4, 1], "largest_force_eV_per_angstrom": 0.05, "relaxation_settled": true, "thickest_mixed_layer_angstrom": 5.2, "contact_atoms": 52, "contact_atoms_over_3.6_angstrom_from_the_semiconductors": 31, "structure_from_the_learned_potential": {"lattice_angstrom": [[8.351, 0.0, 0.0], [0.0, 8.351, 0.0], [4.167, -0.022, 38.898]], "species": ["Al", "Al", "Al", "Al", "Al", "Al", "Al", "Al", "Al", "Al", "Al", "Al", "Al", "Al", "Al", "Sb", "Sb", "Sb", "Sb", "Ga", "Ga", "Ga", "Ga", "As", "As", "As", "As", "Ga", "Ga", "Ga", "Ga", "Sb", "Sb", "Sb", "Sb", "Ga", "Ga", "Ga", "Ga", "As", "As", "As", "As", "Ga", "Ga", "Ga", "Ga", "Sb", "Sb", "Sb", "Sb", "Ga", "Ga", "Ga", "Ga", "As", "As", "As", "As", "Ga", "Ga", "Ga", "Ga", "Sb", "Sb", "Sb", "Sb", "Ga", "Ga", "Ga", "Ga", "As", "As", "As", "As", "Ga", "Al", "Ga", "Ga", "Sb", "Sb", "Sb", "Sb", "Al", "Al", "Al", "Al", "Al", "Ga", "Al", "Al", "Al", "Al", "Al", "Al", "Al", "Al", "Al", "Al", "Al", "Al", "Al", "Al", "Al", "Al", "Al", "Al", "Al", "Al", "Al", "Al", "Al", "Al", "Al", "Al", "Al", "Al", "Al", "Al", "Al"], "cartesian_positions_angstrom": [[4.187, 2.069, -14.238], [4.173, 6.298, -14.238], [0.012, 6.223, -14.204], [0.0, 2.146, -14.204], [6.247, 0.019, -14.125], [2.119, 0.009, -14.127], [6.372, 4.188, -14.051], [1.992, 4.189, -14.046], [4.183, 4.183, -12.435], [0.008, 0.01, -12.448], [4.181, 0.008, -12.369], [6.279, 2.104, -12.211], [2.075, 2.101, -12.218], [6.276, 6.278, -12.22], [2.077, 6.275, -12.21], [8.348, 6.273, -10.382], [8.35, 2.093, -10.38], [4.171, 2.094, -10.335], [4.174, 6.267, -10.334], [8.353, 8.357, -8.723], [8.355, 4.183, -8.711], [4.179, 4.18, -8.626], [4.179, 8.356, -8.626], [6.287, 8.357, -7.296], [6.283, 4.181, -7.291], [2.068, 0.005, -7.297], [2.074, 4.181, -7.291], [6.268, 6.274, -5.906], [6.268, 2.089, -5.905], [2.084, 6.274, -5.906], [2.084, 2.089, -5.906], [8.351, 6.264, -4.326], [0.0, 2.088, -4.326], [4.176, 6.264, -4.326], [4.176, 2.088, -4.326], [0.0, 0.0, -2.748], [0.0, 4.176, -2.748], [4.176, 0.0, -2.748], [4.176, 4.176, -2.748], [6.264, 8.351, -1.374], [6.264, 4.176, -1.374], [2.088, 0.0, -1.374], [2.088, 4.176, -1.374], [6.264, 6.264, 0.0], [6.264, 2.088, 0.0], [2.088, 6.264, 0.0], [2.088, 2.088, 0.0], [8.351, 6.264, 1.579], [0.0, 2.088, 1.579], [4.176, 6.264, 1.579], [4.176, 2.088, 1.579], [0.0, 0.0, 3.158], [0.0, 4.176, 3.158], [4.176, 0.0, 3.158], [4.176, 4.176, 3.158], [6.264, 8.351, 4.531], [6.264, 4.176, 4.531], [2.088, 0.0, 4.531], [2.088, 4.176, 4.531], [6.262, 6.265, 5.9], [6.262, 2.089, 5.91], [2.086, 6.264, 5.899], [2.086, 2.089, 5.911], [4.172, 6.259, 7.481], [0.0, 6.26, 7.482], [4.174, 2.083, 7.501], [-0.001, 2.084, 7.502], [4.182, 4.183, 9.07], [4.181, 8.335, 9.07], [8.343, 4.184, 9.07], [8.345, 8.336, 9.07], [2.088, 4.2, 10.453], [2.088, 8.318, 10.456], [6.262, 4.195, 10.464], [6.262, 8.324, 10.461], [2.087, 2.085, 11.768], [6.261, 2.083, 11.783], [6.262, 6.262, 11.892], [2.087, 6.258, 11.898], [4.168, 2.072, 13.424], [0.004, 2.074, 13.421], [4.175, 6.252, 13.511], [-0.0, 6.246, 13.51], [0.04, 0.002, 15.216], [4.132, 0.002, 15.228], [0.007, 4.143, 15.224], [4.161, 4.146, 15.218], [6.258, 2.042, 15.483], [6.264, 8.118, 16.931], [2.082, 4.149, 16.997], [2.079, -0.01, 17.01], [6.258, 4.252, 17.04], [-0.006, 6.229, 17.122], [4.177, 6.216, 17.124], [4.08, 2.093, 17.177], [0.088, 2.077, 17.174], [2.084, 2.078, 19.032], [-0.006, -0.019, 19.039], [2.084, 6.246, 18.941], [0.008, 4.168, 19.026], [6.263, 2.054, 18.896], [4.179, -0.019, 19.002], [6.264, 6.252, 19.034], [4.162, 4.169, 19.054], [-0.019, 2.094, 20.906], [6.243, 0.002, 20.926], [0.018, 6.23, 20.917], [6.276, 4.139, 20.911], [4.19, 2.062, 20.898], [2.104, -0.028, 20.924], [4.151, 6.264, 20.907], [2.07, 4.179, 20.939], [6.257, 2.086, 22.827], [4.176, -0.012, 22.868], [6.256, 6.239, 22.8], [4.18, 4.161, 22.806], [2.089, 2.082, 22.801], [-0.002, -0.012, 22.785], [2.088, 6.246, 22.835], [-0.007, 4.161, 22.905]]}, "structure_relaxed_in_r2scan": {"lattice_angstrom": [[8.351, 0.0, 0.0], [0.0, 8.351, 0.0], [4.176, -0.033, 38.926]], "species": ["Al", "Al", "Al", "Al", "Al", "Al", "Al", "Al", "Al", "Al", "Al", "Al", "Al", "Al", "Al", "Sb", "Sb", "Sb", "Sb", "Ga", "Ga", "Ga", "Ga", "As", "As", "As", "As", "Ga", "Ga", "Ga", "Ga", "Sb", "Sb", "Sb", "Sb", "Ga", "Ga", "Ga", "Ga", "As", "As", "As", "As", "Ga", "Ga", "Ga", "Ga", "Sb", "Sb", "Sb", "Sb", "Ga", "Ga", "Ga", "Ga", "As", "As", "As", "As", "Ga", "Ga", "Ga", "Ga", "Sb", "Sb", "Sb", "Sb", "Ga", "Ga", "Ga", "Ga", "As", "As", "As", "As", "Ga", "Al", "Ga", "Ga", "Sb", "Sb", "Sb", "Sb", "Al", "Al", "Al", "Al", "Al", "Ga", "Al", "Al", "Al", "Al", "Al", "Al", "Al", "Al", "Al", "Al", "Al", "Al", "Al", "Al", "Al", "Al", "Al", "Al", "Al", "Al", "Al", "Al", "Al", "Al", "Al", "Al", "Al", "Al", "Al", "Al", "Al"], "cartesian_positions_angstrom": [[4.195, 2.076, -14.284], [4.187, 6.304, -14.283], [-0.006, 6.221, -14.227], [-0.013, 2.166, -14.226], [6.259, 0.011, -14.209], [2.101, -0.0, -14.203], [6.374, 4.202, -14.123], [1.991, 4.201, -14.13], [4.189, 4.192, -12.495], [-0.003, 0.008, -12.479], [4.183, 0.007, -12.427], [6.277, 2.116, -12.244], [2.071, 2.11, -12.264], [6.29, 6.27, -12.238], [2.07, 6.263, -12.233], [8.351, 6.244, -10.379], [8.353, 2.105, -10.392], [4.173, 2.091, -10.344], [4.181, 6.276, -10.335], [8.352, 8.351, -8.728], [8.354, 4.176, -8.679], [4.178, 4.182, -8.626], [4.177, 8.359, -8.613], [6.289, 8.355, -7.284], [6.277, 4.176, -7.274], [2.064, 0.004, -7.287], [2.078, 4.176, -7.277], [6.268, 6.273, -5.904], [6.268, 2.083, -5.902], [2.084, 6.272, -5.903], [2.084, 2.083, -5.902], [8.351, 6.264, -4.326], [0.0, 2.088, -4.326], [4.176, 6.264, -4.326], [4.176, 2.088, -4.326], [0.0, 0.0, -2.748], [0.0, 4.176, -2.748], [4.176, 0.0, -2.748], [4.176, 4.176, -2.748], [6.264, 8.351, -1.374], [6.264, 4.176, -1.374], [2.088, 0.0, -1.374], [2.088, 4.176, -1.374], [6.264, 6.264, 0.0], [6.264, 2.088, 0.0], [2.088, 6.264, 0.0], [2.088, 2.088, 0.0], [8.351, 6.264, 1.579], [0.0, 2.088, 1.579], [4.176, 6.264, 1.579], [4.176, 2.088, 1.579], [0.0, 0.0, 3.158], [0.0, 4.176, 3.158], [4.176, 0.0, 3.158], [4.176, 4.176, 3.158], [6.264, 8.351, 4.531], [6.264, 4.176, 4.531], [2.088, 0.0, 4.531], [2.088, 4.176, 4.531], [6.262, 6.264, 5.905], [6.262, 2.088, 5.915], [2.086, 6.263, 5.906], [2.087, 2.088, 5.916], [4.174, 6.262, 7.48], [-0.002, 6.262, 7.479], [4.176, 2.087, 7.497], [-0.002, 2.087, 7.495], [4.181, 4.186, 9.069], [4.181, 8.339, 9.068], [8.34, 4.185, 9.067], [8.343, 8.34, 9.065], [2.083, 4.208, 10.432], [2.084, 8.318, 10.432], [6.262, 4.2, 10.457], [6.265, 8.33, 10.452], [2.08, 2.087, 11.731], [6.256, 2.088, 11.783], [6.266, 6.268, 11.878], [2.084, 6.262, 11.876], [4.14, 2.08, 13.416], [0.017, 2.086, 13.424], [4.173, 6.261, 13.475], [0.003, 6.26, 13.495], [0.035, 0.014, 15.233], [4.126, 0.004, 15.217], [0.004, 4.151, 15.232], [4.161, 4.155, 15.205], [6.255, 2.044, 15.51], [6.24, 8.092, 16.97], [2.1, 4.142, 17.045], [2.091, -0.003, 17.062], [6.249, 4.255, 17.078], [-0.021, 6.22, 17.157], [4.165, 6.216, 17.126], [4.079, 2.097, 17.191], [0.089, 2.098, 17.188], [2.076, 2.075, 19.086], [-0.009, 0.007, 19.095], [2.087, 6.243, 19.004], [-0.011, 4.151, 19.088], [6.27, 2.06, 18.99], [4.183, -0.009, 19.059], [6.256, 6.242, 19.08], [4.169, 4.153, 19.098], [-0.021, 2.086, 20.931], [6.235, -0.008, 20.929], [0.006, 6.243, 20.928], [6.27, 4.14, 20.918], [4.193, 2.06, 20.895], [2.106, -0.029, 20.936], [4.167, 6.26, 20.914], [2.068, 4.163, 20.947], [6.266, 2.06, 22.828], [4.177, -0.018, 22.856], [6.268, 6.24, 22.811], [4.175, 4.165, 22.809], [2.088, 2.067, 22.817], [-0.008, -0.019, 22.794], [2.089, 6.248, 22.825], [-0.01, 4.16, 22.896]]}}], "notes_on_the_results": {"notes": ["in cells 1, 2, 3 and 4 the two interfaces together are rich in the semiconductor's anions, as the search could choose among a face's endings and add atoms; a real contact with fewer to draw on could have another barrier", "at electron barriers under 0.19 eV the Fermi level is inside r²SCAN's own conduction band, whose electrons may hold the barrier up", "in 1 of its 4 cells the two crystals have mixed, so the interface isn't abrupt: the barrier there is that of the mixed layer found, and not of the contact's own crystal and face, and the interface energy includes the heat of that reaction, as far as this thin cell and short search let it go", "the search could add or remove atoms at the chemical potentials given, as if from a reservoir, and the interface energy includes what that gained; had the two crystals been their only source, with pure elements left over or the alloy's proportions shifted, the same cells would give 0.82 J/m², or less if those elements reacted in turn", "along (001) this ordered alloy is a stack of pure planes, and the search tried only three of each face's four endings, so which parent compound's layer meets the contact, and a surplus of up to a plane, may come from that limit or from only a slight preference"]}, "run_times": ["structure search with the learned potential PET-MAD, 6 runs (110 to 165 atoms): 415 to 691 s each on 16 vCPUs (AMD EPYC, Intel Xeon).", "r²SCAN relaxation in our DFT code, 4 runs (110 to 165 atoms): 71 to 334 s each on 16 vCPUs (AMD EPYC, Intel Xeon).", "r²SCAN single point in our DFT code (110 atoms): 282 s on 16 vCPUs (AMD EPYC).", "r²SCAN single point in our DFT code, 3 runs (120 to 165 atoms): 119 to 157 s each on 16 vCPUs (AMD EPYC)."]}